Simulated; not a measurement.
{"formula": "NH4VO2(SO4)·3H2O", "space_group": "P2_1", "property": "band gap", "method": {"name": "HSE06, without phonons or spin–orbit coupling, but for the values that name the coupling", "program": "dft"}, "notes": ["Coordinates of k are in the reciprocal axes of the conventional cell."], "structure": {"cell": {"a": 6.178, "b": 9.669, "c": 6.612, "beta": 108.3}, "sites": [["N", "2a", 0.1908, 0.0016, 0.1738], ["H", "2a", 0.0385, 0.1192, 0.6603], ["H", "2a", 0.0696, 0.0027, 0.2502], ["H", "2a", 0.1151, 0.0212, 0.0144], ["H", "2a", 0.1827, 0.6218, 0.2595], ["H", "2a", 0.275, 0.5682, 0.6922], ["H", "2a", 0.267, 0.9056, 0.1914], ["H", "2a", 0.3123, 0.435, 0.8247], ["H", "2a", 0.3086, 0.0774, 0.2343], ["H", "2a", 0.382, 0.6977, 0.0668], ["H", "2a", 0.4698, 0.2083, 0.6978], ["V", "2a", 0.1179, 0.35, 0.3844], ["S", "2a", 0.4213, 0.8591, 0.7274], ["O", "2a", 0.0389, 0.2911, 0.146], ["O", "2a", 0.0564, 0.5627, 0.2754], ["O", "2a", 0.1862, 0.2114, 0.5369], ["O", "2a", 0.1831, 0.8819, 0.5794], ["O", "2a", 0.2119, 0.4754, 0.6931], ["O", "2a", 0.3737, 0.7213, 0.2069], ["O", "2a", 0.4342, 0.4029, 0.407], ["O", "2a", 0.4539, 0.7116, 0.7806], ["O", "2a", 0.4668, 0.9459, 0.9149]], "relaxed_in": "r²SCAN+rVV10", "starting_structure": "a calculated one from the Materials Project"}, "values": {"band_gap_eV": 4.68, "gap_type": "indirect, but nearly direct", "valence_top_at": "zone-boundary point k = (0, 0, 0.5)", "conduction_bottom_at": "zone-boundary point k = (0.5, 0, 0)", "least_direct_gap_eV": 4.7, "least_direct_gap_at": "zone-boundary point k = (0.5, 0, 0)", "band_gap_with_spin_orbit_eV": 4.68}, "ground_state": {"method": "r²SCAN+rVV10", "program": "dft", "energy_above_hull_meV_per_atom": 8, "band_gap_eV": 3.3, "magnetic_order": "none"}, "notes_on_the_results": {"notes": ["Spin–orbit coupling doesn't change the gap in r²SCAN on this structure, and so is taken not to change HSE06's."], "on_the_method": {"known_error": "In our tests on 35 oxides of early transition metals to which it gave over 4 eV, HSE06's gap was always wider than the measured one, mostly an edge of absorption, by 1.0 eV on average."}}, "run_times": {"this_property": ["HSE06 single point with band energies (44 atoms, 20 k-points, bands at 6 k-points): 45 s on 16 vCPUs (AMD EPYC).", "r²SCAN single point (44 atoms, 24 k-points): 18 s on 4 vCPUs (AMD EPYC).", "r²SCAN single point (44 atoms, 100 k-points): 43 s on 16 vCPUs (Intel Xeon).", "r²SCAN single point with band energies, 3 runs (44 atoms, 24 k-points): from 14 s (bands at 20 k-points) to 28 s (bands at 88 k-points) on 16 vCPUs (AMD EPYC), summing to 57 s.", "r²SCAN+SOC single point with band energies (44 atoms, 24 k-points, with a search for the band edges over many further k-points): 78 s on 16 vCPUs (AMD EPYC).", "Together these used 61 vCPU-minutes.", "Of these, the runs added for a study of the band edges with spin–orbit coupling (methods run: r²SCAN, r²SCAN+SOC) used 49 vCPU-minutes.", "A calculation may also rest on runs that weren't added for it."]}}